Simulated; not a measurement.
{"formula": "VPd3", "space_group": "I4/mmm", "property": "lattice thermal conductivity", "of": {"temperature_K": 300}, "method": {"name": "the phonons' Boltzmann equation with three-phonon, four-phonon and isotope scattering but none by electrons or spins, and wave-like tunnelling between branches, on forces from r²SCAN", "program": "The DFT code, phono3py 4.13 and FourPhonon 1.3, with our own scripts for the force constants", "known_error": "In our test on six metals, against the lattice's part in published calculations that have the electrons' scattering, three came within 15% and three were about 2 to 4 times too high, and four carbides and nitrides that we checked for their high values were 4 to 9 times too high."}, "notes": ["The conductivity is a mean over directions, for the perfect lattice as it is at 0 K, whether or not that survives to this temperature.", "The force constants were fitted to the forces in 70 randomly displaced supercells, without the long-range forces of Born charges, which need a gap.", "In r²SCAN the crystal has no gap, or one of under 0.1 eV. Heat that electrons carry, which is most of a good metal's, is left out, and so is their scattering of phonons. In our test, InAs, InSb and black phosphorus, whose calculated gaps are under 0.1 eV, came within 13% of their measured conductivities. Cu, TiC and θ-TaN came within 15% of the lattice's part in published calculations that have that scattering, but W was 4 times as high. Al was about 2 to 3.5 times as high as published even without it.", "The strongest bonds set the cubic forces' share, which says little of a loosely held atom.", "The carriers' medians are weighted by the heat that each mode carries, and that of the free path needn't be the product of the other two. These medians follow whichever modes still carry the heat, so more scattering can raise them.", "Branches are counted from the lowest at each wavevector.", "The phonons' mesh has 4,046 wavevectors, and a listed mode's share of the heat is that of all its equivalent wavevectors together. The modes nearest Γ also stand for the longer waves that the mesh misses, so their shares, and those of the lowest frequencies, depend on the mesh.", "Tunnelling between branches is in the conductivity, and is left out of the shares of the heat and of the medians. Tunnelling isn't calculated again for any figure in grains, with one isotope or without four-phonon scattering.", "The grains' walls are taken to scatter every phonon.", "The heat capacity and the diffusivity too are the vibrations' alone.", "The supercells' electrons are smeared by 0.2 eV, which weakens any anomaly that comes from the Fermi surface.", "Wavevectors q are in the reciprocal axes of the conventional cell.", "The remaining notes are on the crystal's structure and ground state.", "r²SCAN can give a metal moments that are too large, or that the real one lacks, and can choose the wrong order."], "structure": {"cell": {"a": 3.849, "c": 7.826}, "sites": [["V", "2a", 0, 0, 0], ["Pd", "2b", 0, 0, 0.5], ["Pd", "4d", 0, 0.5, 0.25]], "relaxed_in": "r²SCAN", "starting_structure": "a measured one from the Crystallography Open Database"}, "values": {"conductivity_W_per_m_K": 6.6, "conductivity_by_axis_W_per_m_K": {"a": 6.5, "b": 6.5, "c": 6.8}, "isotopically_pure_conductivity_W_per_m_K": 6.7, "conductivity_in_100_nm_grains_W_per_m_K": 5.2, "lattice_thermal_diffusivity_mm2_per_s": 2.4, "isochoric_heat_capacity_MJ_per_m3_K": 2.72, "heat_carriers": {"median_free_path_nm": 13, "median_speed_km_per_s": 2.3, "median_lifetime_ps": 5.3, "percent_of_heat_capacity_that_carries_half_the_heat": 3.8}, "frequency_below_which_heat_is_carried_cm-1": {"50%": 85, "90%": 165}, "percent_of_heat_by_frequency_cm-1": {"0 to 20": 4, "20 to 40": 14, "40 to 60": 13, "60 to 80": 15, "80 to 100": 14, "100 to 120": 8, "120 to 140": 10, "140 to 160": 10, "160 to 180": 6, "180 to 200": 3, "over 200": 2}, "percent_of_heat_by_branch": {"1": 20, "2": 20, "3": 29, "4": 9, "5": 6, "6": 4, "7 to 12": 12}, "modes_that_carry_the_most_heat": [{"branch": 3, "at": "q = (1/17, 0, 0)", "equivalent_wavevectors": 4, "frequency_cm-1": 24, "speed_km_per_s": 4.6, "lifetime_ps": 97, "percent_of_heat": 3.9}, {"branch": 3, "at": "q = (1/17, 0, 1/7)", "equivalent_wavevectors": 8, "frequency_cm-1": 42, "speed_km_per_s": 5.1, "lifetime_ps": 20, "percent_of_heat": 2.0}, {"branch": 3, "at": "q = (0, 0, 1/7)", "equivalent_wavevectors": 2, "frequency_cm-1": 30, "speed_km_per_s": 4.9, "lifetime_ps": 65, "percent_of_heat": 1.9}, {"branch": 3, "at": "q = (1/17, 1/17, 1/7)", "equivalent_wavevectors": 8, "frequency_cm-1": 52, "speed_km_per_s": 5.3, "lifetime_ps": 15, "percent_of_heat": 1.4}, {"branch": 1, "at": "q = (1/17, 0, 1/7)", "equivalent_wavevectors": 8, "frequency_cm-1": 17, "speed_km_per_s": 2.3, "lifetime_ps": 68, "percent_of_heat": 1.3}, {"branch": 3, "at": "q = (2/17, 1/17, 1/7)", "equivalent_wavevectors": 16, "frequency_cm-1": 68, "speed_km_per_s": 5.0, "lifetime_ps": 9.4, "percent_of_heat": 1.2}, {"branch": 3, "at": "q = (1/17, 1/17, 0)", "equivalent_wavevectors": 4, "frequency_cm-1": 39, "speed_km_per_s": 5.3, "lifetime_ps": 20, "percent_of_heat": 1.0}, {"branch": 2, "at": "q = (1/17, 0, 0)", "equivalent_wavevectors": 4, "frequency_cm-1": 17, "speed_km_per_s": 3.3, "lifetime_ps": 45, "percent_of_heat": 0.9}], "heat_capacity_weighted_anharmonic_linewidth_percent_of_frequency": 1.3, "cubic_forces_at_classical_thermal_displacements_percent_of_harmonic": 16, "four_phonon_percent_of_heat_carrying_phonons_scattering": 7, "tunnelling_percent_of_conductivity": 2}, "ground_state": {"method": "r²SCAN", "program": "dft", "energy_above_hull_meV_per_atom": 0, "magnetic_order": "antiferromagnetic"}, "notes_on_the_results": {"notes": ["The forces are those of its antiferromagnetic order at 0 K. Its spins then have less symmetry than the crystal, so the fit averages the force constants over their domains, and misses the harmonic forces by 1.8%. Heat that the spins carry is left out, and so is their scattering of phonons.", "The conductivity would be 8% higher without four-phonon scattering, and 2% lower in the relaxation-time approximation.", "Our own correction for the longest sound waves, which phono3py's mesh samples poorly, gives 6% of the conductivity.", "A separate calculation of its harmonic spectrum, by frozen waves, found no imaginary mode at its own wavevectors."]}, "run_times": {"this_property": ["Drawing of randomly displaced supercells: 1 s on 4 vCPUs (Intel Xeon).", "r²SCAN single point, 74 runs (spin-polarised): from 80 s (24 atoms, 60 k-points) to 30 min (40 atoms, 80 k-points) on 16 vCPUs, summing to 8.4 h.", "phono3py and FourPhonon, phonon Boltzmann transport with three-phonon scattering and randomly sampled four-phonon processes, after a fit of force constants to given forces (4 atoms, 4,046 three-phonon q-points): 4.3 min on 16 vCPUs (AMD EPYC).", "Together these used 135 vCPU-hours."]}}